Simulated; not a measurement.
{"formula": "Cs3NpO2Cl4", "space_group": "C2/c", "property": "surface energy and band edges", "of": {"face": "(0 0 1)", "terminations": ["CsOCl, with Cl at 0.96 Å beneath it as cut", "Cs, with CsOCl at 1.32 Å beneath it as cut"]}, "method": {"name": "r²SCAN+rVV10 on a slab", "program": "dft"}, "notes": ["The cut breaks 9.0 Cs–Cl (3.41 to 3.80 Å) and 5.4 Cs–O (3.03 to 3.13 Å) bonds per nm², for the two new faces together.", "The slab's two sides differ, so its energy and stress are their means, and any pair of numbers is in the order of the terminations.", "The slab is bare and stoichiometric. A learned potential (PET-OMat) chose its cut.", "The values leave out spin–orbit coupling.", "The remaining notes are on the crystal's structure and ground state.", "A partly filled 5f shell has several states in r²SCAN, and a calculation can end in one that is up to 0.1 eV per atom above the lowest, with another gap and another ranking of the magnetic orders.", "The ground state's moments on neptunium are the spins alone, without the orbital moments that spin–orbit coupling brings. The real moments on neptunium, and their order, may be quite different, or they may vanish.", "r²SCAN puts the filled 5f levels of neptunium too high and the empty ones too low, so the real gap may be much wider than r²SCAN's, as it was by 1.5 to 2 eV in our tests of three dioxides.", "With spin–orbit coupling a gap in r²SCAN+rVV10 is usually too narrow, so it needn't be nearer the real one than the gap without.", "r²SCAN+rVV10 can choose the wrong magnetic order, or give one to a crystal that really has none."], "caution": "Some of these results are doubtful; see the notes after them.", "values": {"mean_surface_energy_J_per_m2": null, "ionisation_energy_eV": null, "electron_affinity_eV": null}, "structure": {"cell": {"a": 15.575, "b": 7.166, "c": 12.657, "beta": 117.57}, "sites": [["Cs", "4e", 0, 0.0741, 0.25], ["Cs", "8f", 0.1508, 0.3102, 0.6274], ["Np", "4c", 0.25, 0.25, 0], ["O", "8f", 0.1983, 0.1053, 0.8665], ["Cl", "8f", 0.0959, 0.1793, 0.0468], ["Cl", "8f", 0.1533, 0.4442, 0.3641]], "relaxed_in": "r²SCAN+rVV10", "starting_structure": "a measured one from the Crystallography Open Database", "slab": {"atoms": 40, "thickness_A": 22.4, "surface_cell": {"a": 7.17, "b": 8.57, "gamma": 114.7}}}, "ground_state": {"method": "r²SCAN+rVV10", "program": "dft", "energy_above_hull_meV_per_atom": 11, "magnetic_order": "ferromagnetic", "kind_of_order_is_decided_in_this_method": false}, "notes_on_the_results": {"notes": ["As cut, the slab has an electric field inside, from a polar cut or from charge that passes between its sides, and it wasn't relaxed. Another termination of this face needn't have one. Such a field tilts a slab's levels, and makes its energy depend on its thickness. So its figures are unreliable, and none is given as a value.", "The remaining notes are on the crystal's structure and ground state.", "The magnetic order is undecided, since the lowest states are too close to rank with confidence. The spins lie 7.2 Å or more apart and hardly couple, so they would be paramagnetic at all but the lowest temperatures."], "on_the_method": {"known_error": "None applies, since it gives no value."}}, "run_times": {"this_property": ["The learned potential PET-OMat, first guess at the structure, which DFT may not use (20 atoms): 11 s on 4 vCPUs (AMD EPYC).", "The learned potential PET-OMat, screening and relaxations of candidate slabs, 4 runs: from 91 s (at most 96 atoms, 1 face) to 9.4 min (at most 96 atoms, 14 faces) on 16 vCPUs (AMD EPYC), summing to 18 min.", "r²SCAN+rVV10 relaxation in a fixed cell, 6 runs (spin-polarised, cell with vacuum): from 21 min (40 atoms, 4 k-points, 5 steps) to 77 min (80 atoms, 4 k-points, 8 steps) on 16 vCPUs (AMD EPYC), summing to 4.4 h.", "r²SCAN+rVV10 single point, 13 runs (spin-polarised): from 4.3 min (20 atoms, 24 k-points) to 58 min (40 atoms, 9 k-points, cell with vacuum) on 16 vCPUs (AMD EPYC), summing to 4.0 h.", "r²SCAN+rVV10 single point, 4 runs (spin-polarised): from 9.8 min (60 atoms, 6 k-points, cell with vacuum) to 3.7 h (40 atoms, 56 k-points, cell with vacuum) on 32 vCPUs, summing to 4.6 h.", "r²SCAN+rVV10 single point, with its SCF unconverged, 2 runs (spin-polarised, cell with vacuum): 24 min (60 atoms, 6 k-points) and 1.9 h (40 atoms, 56 k-points) on 16 vCPUs (AMD EPYC).", "r²SCAN+rVV10 single point with band energies, with its SCF unconverged (60 atoms, 6 k-points, bands at 17 k-points, spin-polarised, cell with vacuum): 28 min on 16 vCPUs (AMD EPYC).", "r²SCAN+rVV10 single point with band energies, 2 runs (60 atoms, 6 k-points, bands at 17 k-points, spin-polarised, cell with vacuum): 12 to 24 min each on 32 vCPUs.", "r²SCAN+rVV10 single point with band energies, 2 runs (spin-polarised): 3.1 min (20 atoms, 12 k-points, bands at 1 k-point) and 53 min (80 atoms, 6 k-points, bands at 17 k-points, cell with vacuum) on 16 vCPUs (AMD EPYC).", "HSE06 single point with band energies (20 atoms, 12 k-points, bands at 4 k-points, spin-polarised): 27 min on 16 vCPUs (AMD EPYC).", "HSE06 single point with band energies (20 atoms, 12 k-points, bands at 4 k-points, spin-polarised): 6.0 min on 32 vCPUs (AMD EPYC).", "PBEsol+U single point, 3 runs (20 atoms, 4 k-points, spin-polarised): 17 s to 2.0 min each on 4 vCPUs (AMD EPYC), summing to 2.7 min.", "PBEsol+U search for the lowest filling of the orbitals (20 atoms, 4 k-points, spin-polarised, light settings): 3.5 min on 4 vCPUs (AMD EPYC).", "HSE06 single point, unfinished (40 atoms, 4 k-points, spin-polarised, cell with vacuum): 5.0 h on 16 vCPUs (AMD EPYC).", "HSE06 single point, with its SCF unconverged, 2 runs (40 atoms, 2 k-points, spin-polarised, cell with vacuum): 4.8 to 6.3 min each on 16 vCPUs (AMD EPYC).", "HSE06 single point, 2 runs (40 atoms, 2 k-points, spin-polarised, cell with vacuum): 4.5 to 4.7 h each on 16 vCPUs.", "Together these used 602 vCPU-hours.", "These runs were for 4 cuts of its faces together."]}}